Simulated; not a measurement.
{"formula": "Ba2In2Sn5", "space_group": "P4/mmm", "property": "orbital make-up of the electronic states", "method": {"name": "r²SCAN, with Löwdin's projections of the states", "program": "our DFT code", "known_error": "In our tests on 61 crystals, our DFT code and VASP agreed within 0.05 eV on a centre and 1 point on a share nine times in ten, but another choice of orbitals often changes a share by 10 to 60% of itself, and typically moves a centre by 0.1 eV, or by 0.3 for an early metal's d and 0.7 for a metal's p."}, "notes": ["Our DFT code projects the states on free atoms' orbitals, made orthogonal by Löwdin's method, and our own script averages over energy, so counts and shares are approximate.", "A shell's centre is the mean energy of the middle 80% of its filled states, over all its element's atoms, and its marks are the means around their 10% and 90% points. Its count includes its share of the bonds, so a formally empty shell has one too.", "Energies are from the Fermi level, and states are counted down to −17 eV. A shell may have gaps between its marks, so its centre is a mean and needn't be a level. Weight in a distant band can pull a mark far out, and the centre too.", "Densities of states are of both spins, and are converged to about 5%, except beside narrow peaks and in dips. Those at the Fermi level are averaged over about 0.1 eV, so beside a steep edge they take in its tail.", "The rest of the states lies in shells that aren't named, such as most elements' outer s, or in no orbital, as between the atoms. Most metals' empty p shells aren't projected on, so their neighbours' counts and shares take in part of that weight.", "The empty d shell of Ba is projected on for the shares, and not for the counts.", "The d shell of Ba is wide enough to take in part of the neighbours' states, so its weight at the Fermi level can be too high.", "These states are calculated without spin–orbit coupling, which would split Ba 5p, In 5p and Sn 5p.", "The remaining notes are on the crystal's structure and ground state.", "r²SCAN puts grey tin, the reference for Sn, about 0.1 eV per atom too far below white tin, the metal (against the real difference in Mehl et al., arXiv:2010.07168). So a metal's formation energy can be about 0.1 eV too high for each Sn atom, as our fit to measured intermetallics also finds, with a wide scatter. That changes its energy above the hull only where elemental Sn is a competing phase."], "values": {"filled_shells": {"Ba 5p": {"electrons_per_atom": 6.0, "centre_eV": -13.86, "lower_mark_eV": -14.3, "upper_mark_eV": -12.9}, "In 5s": {"electrons_per_atom": 1.2, "centre_eV": -5.89, "lower_mark_eV": -9.1, "upper_mark_eV": -2.3}, "In 5p": {"electrons_per_atom": 2.3, "centre_eV": -3.37, "lower_mark_eV": -8.2, "upper_mark_eV": -0.7}, "Sn 5s": {"electrons_per_atom": 1.6, "centre_eV": -6.76, "lower_mark_eV": -9.1, "upper_mark_eV": -2.6}, "Sn 5p": {"electrons_per_atom": 2.7, "centre_eV": -2.32, "lower_mark_eV": -6.9, "upper_mark_eV": -0.5}}, "states_at_the_fermi_level_per_eV_per_atom": 0.5, "mean_states_per_eV_per_atom_in_ranges_from_the_fermi_level": {"−1.5 to 0 eV": 0.52, "−0.3 to 0 eV": 0.51, "0 to 0.3 eV": 0.43, "0 to 1.5 eV": 0.51}, "shares_at_the_fermi_level_percent": {"Sn 5p": 53, "Ba 5d": 16, "In 5p": 13, "Sn 5s": 9, "In 5s": 5, "the rest": 4}, "states_at_the_fermi_level_per_eV_per_atom_of_its_element": {"Ba 5d": 0.37, "In 5s": 0.11, "In 5p": 0.29, "Sn 5s": 0.078, "Sn 5p": 0.48}}, "structure": {"cell": {"a": 5.016, "c": 11.138}, "sites": [["Ba", "1a", 0, 0, 0], ["Ba", "1b", 0, 0, 0.5], ["In", "2h", 0.5, 0.5, 0.3733], ["Sn", "1c", 0.5, 0.5, 0], ["Sn", "4i", 0, 0.5, 0.2256]], "relaxed_in": "r²SCAN", "starting_structure": "a calculated one from the Alexandria database"}, "ground_state": {"method": "r²SCAN", "program": "our DFT code", "energy_above_hull_meV_per_atom": 114, "magnetic_order": "none"}, "notes_on_the_results": {"notes": ["Within 1.5 eV of the Fermi level the density of states, per eV and atom and averaged over about 0.1 eV, is highest (0.64) at the lower end of that range. Within 1.5 eV of the Fermi level it is lowest (0.40) at −0.45 eV."]}, "run_times": {"this_property": ["Our DFT code, r²SCAN single point with density of states, 2 runs (9 atoms, 196 k-points, 1,014-point k-mesh for the density of states): 17 to 20 s each on 16 vCPUs (AMD EPYC).", "Of these, the runs added for the analysis of the shells (methods run: r²SCAN) used 5.3 vCPU-minutes.", "Of these, the runs added for the analysis of the Fermi level (methods run: r²SCAN) used 4.5 vCPU-minutes.", "A calculation may also rest on runs that weren't added for it."]}}